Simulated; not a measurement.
{"formula": "Pd3Tl2S2", "space_group": "R-3m", "property": "Bader charges", "method": {"name": "r²SCAN, with Bader's analysis of the density", "program": "our DFT code", "known_error": "In our tests on over 100 crystals, our DFT code's and VASP's mean charges of an element differed by 0.01 e in the median, and by about 0.3 e at most, in perchlorates, where our DFT code's match a calculation with all the electrons."}, "notes": ["A Bader charge is not an oxidation state: in a salt it's usually smaller, and in an alloy it also counts how the atoms share the space.", "Our own script averages the atoms' charges, and gives any maximum of the density on a bond between two like atoms of a non-metal or metalloid to those atoms.", "Electrons between the atoms, as in an electride, count as an atom's unless the density has a maximum there.", "The values leave out spin–orbit coupling."], "values": {"mean_charges_e": {"Pd": 0.04, "Tl": 0.51, "S": -0.57}, "mean_basin_volumes_Å3": {"Pd": 17.2, "Tl": 23.1, "S": 21.8}}, "structure": {"cell": {"a": 5.887, "c": 14.14}, "sites": [["Pd", "9d", 0.5, 0, 0.5], ["Tl", "3a", 0, 0, 0], ["Tl", "3b", 0, 0, 0.5], ["S", "6c", 0, 0, 0.2802]], "relaxed_in": "r²SCAN", "starting_structure": "a calculated one from the Materials Project"}, "ground_state": {"method": "r²SCAN", "program": "our DFT code", "energy_above_hull_meV_per_atom": 0, "magnetic_order": "none"}, "run_times": {"this_property": ["Our DFT code, r²SCAN single point with Bader charges (7 atoms, 676 k-points): 15 s on 4 vCPUs (AMD EPYC)."]}}